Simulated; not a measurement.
{"formula": "YPd9Sn2", "space_group": "P4/mmm", "property": "Mössbauer parameters", "of": {"nucleus": "119Sn"}, "method": {"name": "r²SCAN", "program": "dft", "known_error": "In our tests its isomer shifts missed 27 measured ones by 0.12 mm/s on average, and its splittings were typically a quarter off, and too large for tin(II)."}, "notes": ["The parameters are for atoms at rest. Velocities are for the γ ray of 23.87 keV. The splitting has the sign of eQVzz, for the excited level's tabulated quadrupole moment Q of −132 mb (Stone, IAEA, INDC(NDS)-0833, 2021).", "The isomer shift is against CaSnO₃ or SnO₂, from the density at the nucleus by a straight line that is fitted to the measured shifts of 27 sites. How well it ranks similar crystals hasn't been tested.", "Spin–orbit coupling is left out, which can move the gradients at and beside Sn. In our tests it moved some heavy elements' by next to nothing, and Bi's in Bi₂Se₃ by over half."], "structure": {"cell": {"a": 4.047, "c": 12.024}, "sites": [["Y", "1a", 0, 0, 0], ["Pd", "1c", 0.5, 0.5, 0], ["Pd", "2e", 0, 0.5, 0.5], ["Pd", "2h", 0.5, 0.5, 0.337], ["Pd", "4i", 0, 0.5, 0.174], ["Sn", "2g", 0, 0, 0.3359]], "relaxed_in": "r²SCAN", "starting_structure": "a calculated one from the Alexandria database"}, "values": {"sites": {"Sn": {"isomer_shift_mm_per_s": 1.73, "quadrupole_splitting_mm_per_s": 0.07, "Vzz_1e21_V_per_m2": -0.87, "asymmetry": 0, "Vzz_axis": "along c"}}}, "ground_state": {"method": "r²SCAN", "program": "dft", "energy_above_hull_meV_per_atom": 3, "magnetic_order": "none"}, "notes_on_the_results": {"notes": ["By Löwdin's projections, Sn's valence shell holds 1.43 s and 2.45 p electrons, of which the p orbital along the axis of Vzz holds 0.83 electrons, and the two across it 0.81 each on average. These counts move charge from anions to cations, so they compare only between sites with like neighbours, and to about 0.03 electron. In our tests an imbalance of under 0.2 electron followed the gradient poorly. In a few test crystals an s electron was worth about +3.6 mm/s of shift, and a p electron −0.4."]}, "run_times": {"this_property": ["r²SCAN single point with electric field gradients (12 atoms, 968 k-points): 12 s on 16 vCPUs (AMD EPYC).", "r²SCAN single point with electric field gradients (12 atoms, 432 k-points): 22 s on 4 vCPUs (AMD EPYC).", "r²SCAN single point (12 atoms, 432 k-points): 43 s on 4 vCPUs (AMD EPYC).", "Together these used 7.5 vCPU-minutes."]}}